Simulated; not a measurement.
{"formula": "CoSb2F8", "space_group": "C2/m", "property": "magnetic ordering temperature, exchange couplings and magnons", "method": {"name": "r²SCAN+U+rVV10 (U = 2.3 eV on Co) fit to collinear orders' energies, with a classical Monte Carlo", "program": "The DFT code and UppASD 6.0.2", "known_error": "On oxides and fluorides with a U it was mostly too low, and came within a quarter of the measured ordering temperature for 7 of 9 in our first test but only 1 of 11 in a second, where it gave 0.1 to 2 times the measured one, and it was far too high for a ferromagnetic iodide."}, "notes": ["These values belong to the calculated collinear order, which may well not be the real one, and another order would have others.", "The couplings are from the energies of collinear orders, with the relaxed crystal held. 10 runs were made, in cells of up to 22 atoms. The k-meshes have 30 to 36 points.", "The model leaves out anisotropy, which can hold a collinear order against a small gain.", "The Curie–Weiss temperature is much rougher than an ordering temperature, and can have the wrong sign where couplings compete.", "A coupling's neighbours are the number of such pairs that an atom of its first site has, on average.", "With the same couplings, quantum spins S would have mean-field and Curie–Weiss temperatures (S + 1)/S times as large as these classical ones.", "With a U the couplings and magnons may still be too strong. Classical spins order too low, which can hide that in the temperature.", "The values leave out spin–orbit coupling.", "The remaining notes are on the crystal's structure and ground state.", "In our tests on five chlorides and bromides, the gap in r²SCAN with a U was up to 1.5 eV too narrow. We have tested no fluoride, whose gap may be several eV too narrow.", "r²SCAN+U+rVV10 can choose the wrong magnetic order, or give one to a crystal that really has none."], "caution": "Some of these results are doubtful; see the notes after them.", "structure": {"cell": {"a": 14.966, "b": 5.107, "c": 4.907, "beta": 102.97}, "sites": [["Co", "2a", 0, 0, 0], ["Sb", "4i", 0.1806, 0, 0.7456], ["F", "4i", 0.0762, 0, 0.3829], ["F", "4i", 0.2449, 0, 0.169], ["F", "8j", 0.0957, 0.242, 0.8735]], "relaxed_in": "r²SCAN+U+rVV10 (U = 2.3 eV on Co)", "starting_structure": "a calculated one from the Alexandria database"}, "values": {"curie_temperature_K": null, "mean_field_temperature_K": null, "curie_weiss_temperature_K": -0.8, "model_keeps_the_order": false, "magnon_bandwidth_meV": null, "mean_spins_with_what_they_induce_μB": {"Co": 3.0}, "chief_couplings": [{"pair": "Co–Co", "distance_Å": 4.91, "neighbours": 2, "J_meV": -0.04}, {"pair": "Co–Co", "distance_Å": 5.11, "neighbours": 2, "J_meV": -0.05}, {"pair": "Co–Co", "distance_Å": 7.08, "neighbours": 4, "J_meV": 0.0}, {"pair": "Co–Co", "distance_Å": 7.91, "neighbours": 4, "J_meV": 0.0}, {"pair": "Co–Co", "distance_Å": 8.37, "neighbours": 4, "J_meV": 0.0}]}, "ground_state": {"method": "r²SCAN+U+rVV10", "program": "dft", "energy_above_hull_meV_per_atom": 108, "magnetic_order": "ferromagnetic", "kind_of_order_is_decided_in_this_method": false}, "notes_on_the_results": {"notes": ["They are fitted to E = −Σ J e·e over pairs of unit vectors, so a positive J favours parallel spins. There are 5 couplings, out to 8.4 Å, which take in those of longer bonds. They have as many terms as there are energies, so nothing tests the fit. One of the orders lies 0.20 meV per spin below the calculated order.", "All of one atom's couplings add up to: Co −0.21 meV.", "Cooled in UppASD, the model ends in a spiral or canted state, 0.20 meV per spin below this order. In that state the Co–Co pairs at 4.91 Å that are parallel in this order have a mean cosine of −1.00, and the Co–Co pairs at 5.11 Å that are parallel in this order have a mean cosine of −1.00.", "In a classical Monte Carlo (UppASD) the cooled state orders at 0.30 K, against 0.73 K in mean field. Since that state isn't the collinear order that was calculated, neither of its temperatures is given as a value. In one direction its order has next to no stiffness, since its layers or chains are hardly coupled or since couplings cancel, and a lone layer or chain of such spins never quite orders. So the Monte Carlo's figure is only an estimate: the temperature at which the order spreads across the finite sample that was simulated, or across one of its layers. Whether and where the real crystal orders would depend on its anisotropy and on quantum fluctuations, which are left out.", "The remaining notes are on the crystal's structure and ground state.", "The magnetic order is undecided, since the lowest states are too close to rank with confidence.", "The gap depends on the order: in r²SCAN+U+rVV10 and on the same k-points, another state, with opposed spins and no net moment, has a gap that is 0.15 eV wider."]}, "run_times": {"this_property": ["r²SCAN+U+rVV10 single point, 10 runs (22 atoms, spin-polarised): from 9 s to 12 s (both of those: 30 k-points) on 16 vCPUs (AMD EPYC), summing to 1.8 min.", "UppASD, classical Heisenberg Monte Carlo temperature scan with the model's ground state (1 spin and 8 couplings per cell, supercells of some thousands of spins): 27 s on 16 vCPUs (Intel Xeon).", "Together these used 35 vCPU-minutes."]}}